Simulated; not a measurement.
{"formula": "CoPS3", "space_group": "C2/m", "property": "relaxed structure and ground state", "method": {"name": "vdW-DF2", "program": "VASP 6.6.1", "in_general": "The crystal is relaxed with density functional theory in VASP, a plane-wave PAW code, using vdW-DF2, a nonlocal van der Waals functional, with spin. DFT starts from a learned potential's guess (PET-MAD or PET-OMat) where that lies near the starting structure, and from the starting structure too where the guess goes far. A few collinear magnetic orders are tried wherever a moment survives, and the relaxation keeps the starting symmetry unless such an order lowers it. All this is at 0 K, for perfectly ordered crystals, without zero-point energy, spin–orbit coupling or a Hubbard U. VASP gives the energies, forces and stresses, and our own optimiser moves the atoms and the cell, with the stress corrected for the finite cutoff.", "caveats": ["This functional's exchange is a GGA's, which makes a magnetic insulator's gap far too narrow, or closes it. In our test rev-vdW-DF2 gave NiCl₂ 1.0 eV, where HSE06 gave 4.2.", "The ground state's runs didn't search the filling of the open d or f shell, so a state of lower energy, perhaps with a gap, may have been missed."]}, "notes": ["This functional's exchange is a GGA's, which makes a magnetic insulator's gap far too narrow, or closes it. In our test rev-vdW-DF2 gave NiCl₂ 1.0 eV, where HSE06 gave 4.2."], "structure": {"cell": {"a": 5.967, "b": 10.335, "c": 6.801, "beta": 107.45}, "sites": [["Co", "4g", 0, 0.1668, 0], ["P", "4i", 0.4406, 0, 0.8288], ["S", "4i", 0.2331, 0, 0.2322], ["S", "8j", 0.2471, 0.1733, 0.7676]], "relaxed_in": "vdW-DF2", "starting_structure": "a calculated one from the Materials Project", "before_relaxation": {"space_group": "C2/m", "cell": {"a": 5.77, "b": 9.993, "c": 6.86, "beta": 106.34}, "sites": [["Co", "4g", 0, 0.1667, 0], ["P", "4i", 0.4443, 0, 0.8357], ["S", "4i", 0.2189, 0, 0.2182], ["S", "8j", 0.25, 0.1773, 0.7826]]}}, "values": {"volume_Å3_per_atom": 20.01, "density_g_per_cm3": 3.09, "formation_energy_eV_per_atom": -0.238, "band_gap_eV": 0.0, "magnetic_order": "antiferromagnetic", "net_spin_moment_μB_per_formula_unit": 0.0, "largest_atomic_spin_moment_μB": 1.0}, "notes_on_the_results": {"notes": ["Relaxed CoPS₃: space group C2/m, 10 atoms in the primitive cell, 20.01 Å³ per atom, 3.09 g/cm³", "Neighbours: Co has 6 S (2 at 2.46 and 4 at 2.47 Å) [CoS₆ octahedron, angles 86 to 96°]. P has 3 S (2 at 2.10 and 1 at 2.11 Å) and 1 P at 2.22 Å. S1 has 1 P at 2.11 Å and 2 Co at 2.47 Å. S2 has 1 P at 2.10 Å and 2 Co at 2.46 and 2.47 Å. The shortest Co–Co distance is 3.44 Å.", "The strongest bonds, judged by their lengths, form layers, and the shortest contact between those is P–S at 3.87 Å.", "Formation energy: −0.238 eV per atom, from ferromagnetic hcp Co (space group P6_3/mmc), black P (space group Cmce; measured enthalpies usually start from red P or else from white P, which lies higher) and orthorhombic S₈ (space group Fddd).", "Magnetism: antiferromagnetic, with no net moment. Spins are opposed in 2/3 of the Co–Co pairs at 3.45 Å. The spins form (1 1 −1) layers 1.5 to 3.1 Å apart, two up and two down. The moments within atomic spheres, whose radii are about 0.4 of each atom's shortest bond and so grow with it, are Co ±1.00 μB.", "This is the lowest state found from 18 collinear starts. On the structure relaxed from parallel spins, rougher runs with fewer k-points give the states these energies in meV per Co, by the share of Co–Co pairs that are opposed: this order (2/3 at 3.44 Å, half at 6.76 Å and all at 6.78 Å), −14.9; 2/3 at 3.44 Å, none at 6.76 Å and all at 6.78 Å, −14.2; 2/3 at 3.44 Å, all at 6.76 Å and none at 6.78 Å, −14.1; 2/3 at 3.44 Å, half at 6.76 Å and none at 6.78 Å, −13.7; parallel, 0; all at 3.44 Å, all at 6.76 Å and none at 6.78 Å, +74. With each relaxed and with the full k-points, this state lies 14.8 meV per Co below parallel spins. The list leaves out further states, from +6.6 up.", "Band gap (vdW-DF2): none, as the valence and conduction bands overlap, by at least 0.08 eV. The density of states at the Fermi level, averaged over about 0.1 eV, is 0.27 per eV per atom."]}, "run_times": {"this_calculation": ["The learned potential PET-OMat, first guess at the structure, which DFT may not use (10 atoms): 9 s on 4 vCPUs (AMD EPYC).", "VASP, vdW-DF2 single point, 12 runs (10 atoms, light settings): from 38 s (3×3×3 k-mesh, spin-polarised) to 4.8 min (120 k-points, spin-polarised) on 16 vCPUs, summing to 33 min.", "VASP, vdW-DF2 single point, 14 runs (20 atoms, spin-polarised, light settings): from 3.3 min (80 k-points) to 8.5 min (50 k-points) on 32 vCPUs, summing to 73 min.", "The learned potential PET-OMat, finite-difference Hessian to precondition DFT's relaxation, 9 runs: from 9 s to 13 s (both of those: 10 atoms) on 4 vCPUs, summing to 93 s.", "VASP, vdW-DF2 relaxation, 5 runs (10 atoms, spin-polarised): from 11 min (240 k-points, 3 steps) to 59 min (100 k-points, 12 steps) on 16 vCPUs, summing to 1.9 h.", "VASP, vdW-DF2 relaxation, 4 runs (20 atoms, spin-polarised): from 21 min (144 k-points, 5 steps) to 47 min (30 k-points, 10 steps) on 32 vCPUs (AMD EPYC), summing to 2.0 h.", "VASP, vdW-DF2 single point with band energies (20 atoms, 144 k-points, bands at 263 k-points, spin-polarised): 42 min on 32 vCPUs (AMD EPYC).", "Together these used 164 vCPU-hours."]}}